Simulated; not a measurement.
{"formula": "Ca2Mg2GeSi", "space_group": "P4mm", "property": "point defect", "of": {"defect": "Ge vacancy"}, "method": {"name": "HSE06 supercell at one k-point, with the atoms held where r²SCAN left them after a search in PBEsol, and corrected for its size", "program": "VASP 6.6.1, with our DFT code for the band gap and the permittivities, and pydefect 0.10.1 for the correction", "known_error": "Seven anion vacancies' levels were 0.5 eV from measured ones on average."}, "notes": ["Charges from +4 to +2 were calculated, in a supercell of 48 atoms whose images lie 11.4 Å apart. There, at one mean-value k-point, away from Γ, VASP relaxed five defect structures with PBEsol, and then, with r²SCAN, the best at each charge that the defect held. A relaxation stops, often at its first step in the second functional, once it is predicted to gain under 4 meV more in the first or 8 meV in the second, and that gain is counted. One that runs out of steps may have up to 50 meV left. The size correction (after Kumagai and Oba) uses a static permittivity of 23 to 27 by axis, from our DFT code's perturbation theory with r²SCAN. That functional gives this crystal a direct gap of only 0.32 eV, so the permittivity is a rough one, from a coarse k-mesh that avoids the points of high symmetry.", "VASP then ran HSE06 on one of the defect's structures and on the perfect cell, with the atoms held. Those are the states that were stable in r²SCAN or might become so, and the hybrid hasn't tested any other charge. The valence-band top is the perfect cell's highest level, moved by r²SCAN's step from its k-point to the true top, and the gap of 0.5 eV is HSE06's by our DFT code.", "A shallow level's depth isn't the hybrid's own, since the model takes its mass and permittivity from the study in r²SCAN."], "caution": "Some of these results are doubtful; see the notes after them.", "values": {"host_band_gap_eV": 0.5, "stable_charges": [2, 1, 0], "further_charges_may_be_stable": true, "transition_levels": [{"charges": "+2/+1", "above_valence_band_eV": 0.45, "below_conduction_band_eV": 0.04, "kind": "shallow donor"}, {"charges": "+1/0", "above_valence_band_eV": 0.48, "below_conduction_band_eV": 0.01, "kind": "shallow donor"}]}, "structure": {"cell": {"a": 4.391, "c": 7.295}, "sites": [["Ca", "1a", 0, 0, 0], ["Ca", "1b", 0.5, 0.5, 0.3086], ["Mg", "2c", 0.5, 0, 0.6554], ["Ge", "1a", 0, 0, 0.4214], ["Si", "1b", 0.5, 0.5, 0.8853]], "relaxed_in": "r²SCAN", "starting_structure": "a calculated one from the Open Quantum Materials Database"}, "ground_state": {"method": "r²SCAN", "program": "our DFT code", "energy_above_hull_meV_per_atom": 24, "magnetic_order": "none"}, "notes_on_the_results": {"notes": ["As the Fermi level rises through the gap, the defect's charge goes from +2 to +1, then 0. (+2/+1) is shallow: no supercell had that charge, and a hydrogen-like model with a calculated band mass of 0.52 free-electron masses binds it by roughly 0.044 eV. (+1/0) is shallow: no supercell had that charge, and a hydrogen-like model with a calculated band mass of 0.52 free-electron masses binds it by roughly 0.011 eV. No negative state was found to be stable in the gap.", "Counting from the valence-band top, the study from r²SCAN's energies, in the same gap, has (+2/+1) shallow, about 0.044 eV from the conduction-band bottom by a hydrogen-like model; (+1/0) shallow, about 0.011 eV from the conduction-band bottom by a hydrogen-like model.", "At a charge of +2, its 4 nearest Mg (at first 2.78 Å away) move about 0.05 Å outwards, and its 5 nearest Ca (at first 3.07 to 3.21 Å away) move about 0.15 Å outwards.", "No run was made at a charge of +1 and 0, so a deeper state there isn't ruled out. No run was made at a negative charge, since the search stops where PBEsol shows no level of the defect's own for more electrons, so such a state isn't ruled out.", "The remaining notes are on the crystal's structure and ground state.", "In r²SCAN, a gap as narrow as this crystal's is often half the real one, or less."]}, "run_times": {"this_property": ["Our DFT code, r²SCAN single point (6 atoms, 64 k-points): 7 s on 4 vCPUs (Intel Xeon).", "Our DFT code, HSE06 single point with band energies, 6 runs (6 atoms, 108 k-points): from 31 s (bands at 4 k-points) to 97 s (bands at 6 k-points) on 16 vCPUs, summing to 6.1 min.", "Our DFT code, r²SCAN single point with band energies (6 atoms, 128 k-points, bands at 4 k-points): 9 s on 4 vCPUs (Intel Xeon).", "Our DFT code, r²SCAN DFPT permittivity and Born charges with their ground state (6 atoms, 75 k-points): 3.2 min on 4 vCPUs (Intel Xeon).", "Our DFT code, r²SCAN DFPT Γ-point phonons with their ground state (6 atoms, 75 k-points): 10 min on 4 vCPUs (Intel Xeon).", "pydefect, finite-size charge corrections, 7 runs: 2 to 4 s each on 4 vCPUs, summing to 16 s.", "Its runs, timed or not, include those on the perfect crystal, and the semilocal search for the defect's structures."]}}